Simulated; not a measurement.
{"title": "A matched pair for the selective deposition of Al₂O₃: AlMe₃, with no inhibitor, on oxidised Cu and on SiO₂", "precursor": "AlMe₃ [trimethylaluminium]", "series": ["Selective deposition: AlMe₃ [trimethylaluminium], with no inhibitor, on two surfaces. The first is each member in turn, and the second is amorphous SiO₂ with 4.1 OH per nm²", "Selective deposition: each precursor, with no inhibitor, on two surfaces. The first is Cu₂O(100) with 5.6 bridging OH per nm² (a model of copper's native oxide), and the second is amorphous SiO₂ with 4.1 OH per nm²"], "method": "Plane-wave PAW DFT, on periodic slabs. Learned potentials quenched any glass and proposed the poses and paths, and r²SCAN+rVV10 refined the lowest, so it gives the structures, bond lengths and charges. The other functionals' energies are single points on those structures, with hybrids only where the slab has a gap. A lower pose or path may exist, and only a few sorts of first reaction were searched.", "known_errors": "Such calculations failed our test of whether they predict a measured selectivity. A kinetic rule, which we fixed beforehand, turned their energies into a call of growth on one surface, on the other, or with no selectivity. It was right for 22 of 50 published cases (44%), where always saying “no selectivity” is right for 25. Of the 25 selective cases it got 6 and had 3 backwards, and it called 9 of the other 25 selective. Where all the functionals agreed it was right for 19 of 38. On 24 further cases it got 11, as does that same guess. This tests the slabs, the energies and that rule together, and says nothing of any one energy's accuracy. The simpler comparisons of rates that are given here weren't tested themselves, and neither they nor the methods' agreement should be read as a forecast of whether or where a film grows. Each surface is one small, ideal patch, which is taken to stay as it is. A rate is that of the most reactive site that was found, however scarce, so a face with few such sites can seem as reactive as one with many. Steps, grain boundaries, dirt, later reactions, the precursor's decomposition in the gas and the growth of nuclei are left out, so a ratio of first steps' rates isn't a film's selectivity. This method's transition states missed our check against measurements: r²SCAN+rVV10 put 18 of 19, mostly of small molecules on silicon and metals, lower against the gas than experiments do, and was off by 0.38 eV on average (76% of their mean size, or 3.7 decades in a rate at 250 °C), and rev-vdW-DF2 by 0.30 eV (59%). A second check judged r²SCAN+rVV10's mean errors by pass marks that we fixed beforehand. Its measurements are mostly of small molecules, and its desorptions mostly of weakly bound ones, near 200 K. The 55 free-energy barriers to desorption from metals were 22% off, mostly too high, which passes, but is no better than guessing one value for all (rev-vdW-DF2 was 30% off, mostly too low, and misses). Without Au and Ag r²SCAN+rVV10's error is 32%, which would miss. The 31 on bare oxides and graphite were 18% off, which passes (rev-vdW-DF2 was 29% off, and misses). The 20 prefactors of desorption were 1.5 decades off, mostly too high, which only just passes, but is no better than guessing one value for all. The 16 free-energy barriers to a first reaction on metals were 26% off, mostly too low, which misses (rev-vdW-DF2 was 26% off, mostly too low, and misses). The 14 free-energy barriers to a layer's decomposition on metals were 51% off, mostly too high, which misses, and is no better than guessing one value for all (rev-vdW-DF2 was 50% off, and misses). The worst was four times too high, in a perfect layer that left its fragments no free site, and 3 more layers gave no value. The 10 chances that a precursor reacts at a collision were 4.2 decades off, too high in 8, which misses, and is no better than guessing one value for all (rev-vdW-DF2 was 4.0 decades off, too high in 8, and misses). About half of those references are our estimates from the dose that saturates a face, whereas the calculation is for its best site. The 12 chances that H₂ or CH₄ reacts at a collision with a metal were 1.6 decades off, too high in 12, which passes (rev-vdW-DF2 was 1.0 decades off, too high in 10, and passes). The 43 full layers' densities were 27% off, which misses. On metals the outcome was right for 42 of 43 molecules that react on heating, and 18 of 27 that leave whole, which misses. Another 5 of its slowest cases hadn't ended. No rate was checked for a precursor of Mo, Ru or Hf, on a native oxide, or for any precursor on a layer. The SiO₂ slab isn't in its lowest form. The values here count from the slab as it was prepared, unless they say otherwise.", "definitions": "Energies are electronic ones, in eV, with no zero-point term. A binding energy, a top and a reaction energy count from the surface and the molecule apart, and are negative where they lie lower. A reaction's top is its highest saddle, or what stands in for one, and its products may lie higher still. Its barrier is that top above the whole molecule's bound state, as it's given. No barrier was searched between that state and the gas or a path's start, so the desorption barrier is taken as the binding's size. A reaction's values are those of the site where its path was followed, and its product may lie lower at another. A table of the fastest reaction's rates takes each method's own fastest at each temperature. A star marks what is bound to the surface, and ·H a molecule or ligand that has taken up a hydrogen.", "rates": {"about": "Rates are by transition-state theory, from each named method's energies on r²SCAN+rVV10's structures, with a value for each temperature. The spread is the range of the methods' logarithms. rev-vdW-DF2 and optB88-vdW are close kin, so their agreement shows little. Gases are ideal, with their translation, rigid rotation, symmetry number and spin. Calculated vibrations are r²SCAN+rVV10's harmonic ones, of the whole molecule and of the surface's light atoms that it engages. A small imaginary one counts as real, and any under 50 cm⁻¹ is raised to that. Estimated vibrations come from a rule of ours, which turns a gas's rigid motions into soft vibrations and is fitted to calculated ones, so their prefactors are only typical ones. On 919 calculated states, most of them outside that fit, it misses the free energy's thermal part by 12% on average (about 13-fold in a rate at 280 °C), and by far more with bulky ligands, so it's shifted to match a like calculated state where there is one. Every site is taken to cover 0.2 nm², to match the calculated one, to ignore its neighbours and to trap each molecule that strikes it while it's empty. Desorption follows from that by detailed balance. “At once” marks a constant over kT/h, about 10¹³ s⁻¹, where this theory fails and no spread is given. A reaction's rate is how fast an unreacted site is converted for good, if that were its only reaction. A product can fall back until its by-product leaves, or until a further step uses it up, which is assumed to take a second. Only the time that a site spends unreacted is counted, so a rate can exceed that step's. The rate includes the wait for a molecule, so it can't exceed the collisions, and methods that all reach that limit may still differ on the barrier. Tunnelling, other conformers and a weakly bound molecule's free gliding are left out, so the spread isn't the whole error. These are single steps on an ideal face, and not rates of growth.", "celsius": [150, 250, 350], "pressures_Pa": {"precursor": 10}}, "surfaces": {"oxidised Cu": {"is": "Cu₂O(100) with 5.6 bridging OH per nm² (a model of copper's native oxide)", "note": "A real native oxide is disordered, can have Cu(II) at its top, and has the metal beneath it. This slab has none of those, and no Cu that lacks a bond.", "slab's_band_edges_from_the_vacuum_eV": {"r²SCAN+rVV10": {"highest_filled": -4.16, "lowest_empty": -3.0}, "HSE06-D3(BJ)": {"highest_filled": -4.9, "lowest_empty": -2.51}}}, "SiO₂": {"is": "amorphous SiO₂ with 4.1 OH per nm²", "note": "This is one patch of 1.5 nm² of one glass, whose sites differ from each other and from other patches'. It has strained small rings, and hollows about 5 Å deep.", "slab's_band_edges_from_the_vacuum_eV": {"r²SCAN+rVV10": {"highest_filled": -8.15, "lowest_empty": -1.93}, "HSE06-D3(BJ)": {"highest_filled": -9.09, "lowest_empty": -1.75}}}}, "precursor_on_the_clean_surfaces": {"oxidised Cu": {"cell": "1.43 nm², 120 atoms before the gas, 1×1 k-points and 540 eV", "whole_molecule": {"held_by": "1 bond between its Al and the face's O", "shortest_distances_Å": {"its Al to the face's O": 1.95}, "bader_charge_of_the_bound_molecule_e": 0.02, "binding_energy_eV": {"r²SCAN+rVV10": -1.43, "rev-vdW-DF2": -1.15, "optB88-vdW": -1.31, "HSE06-D3(BJ)": -1.5, "spread": "0.35 eV (24%)"}, "vibrations": "calculated", "desorption": {"log10_prefactor_per_second_at_250_C": 17.9, "log10_rate_constant_per_second": {"r²SCAN+rVV10": [1.9, 5.0, 7.1], "rev-vdW-DF2": [5.3, 7.8, 9.4], "optB88-vdW": [3.4, 6.2, 8.1], "HSE06-D3(BJ)": [1.2, 4.4, 6.5], "spread": [4.1, 3.4, 2.9]}}}, "fastest_reaction_by_r²SCAN+rVV10_at_250_C": {"equation": "O–H* + AlMe₃ → O–AlMe₂* + CH₄", "sort": "exchange of its Me with the face's O–H", "lengths_at_its_top_Å": {"O–H, parting": 1.17, "Al–C, parting": 2.11, "H–C, forming": 1.51, "Al–O, forming": 1.87}, "barrier_eV": {"r²SCAN+rVV10": 0.52, "rev-vdW-DF2": 0.45, "optB88-vdW": 0.48, "HSE06-D3(BJ)": 0.52, "spread": "0.07 eV (13%)"}, "reaction_energy_with_the_by_product_in_the_gas_eV": {"r²SCAN+rVV10": -2.04, "rev-vdW-DF2": -1.89, "optB88-vdW": -2.03, "HSE06-D3(BJ)": -2.06, "spread": "0.17 eV (8%)"}, "the_same_with_the_product_settled_to_a_lower_form_which_the_rates_do_not_use_eV": {"r²SCAN+rVV10": -2.41, "rev-vdW-DF2": -2.15, "optB88-vdW": -2.28, "HSE06-D3(BJ)": -2.34, "spread": "0.26 eV (11%)"}, "desorption_barrier_of_the_by_product_eV": {"r²SCAN+rVV10": 0.3, "rev-vdW-DF2": 0.22, "optB88-vdW": 0.29, "HSE06-D3(BJ)": 0.31, "spread": "0.09 eV (30%)"}, "vibrations": "calculated", "log10_prefactor_per_second_at_250_C": 12.8}, "log10_rate_of_the_fastest_reaction_per_site_per_second": {"r²SCAN+rVV10": [4.5, 4.4, 4.4], "rev-vdW-DF2": [4.5, 4.4, 4.3], "optB88-vdW": [4.5, 4.4, 4.4], "HSE06-D3(BJ)": [4.5, 4.4, 4.4], "spread": [0.0, 0.0, 0.1]}, "other_reactions": [{"equation": "AlMe₃ → AlMe₂* + Me*", "doubts": ["Some of these results are doubtful; see the notes after them."], "r²SCAN+rVV10": {"reaction_energy_eV": -1.03}, "notes_on_the_results": {"doubts": ["At 250 °C its product mostly falls back.", "One of its bonds parts where no saddle was located, so its saddle is that of another stage.", "Its reaction energy is that of a lower form of the product, to which no way was calculated."]}}, {"equation": "AlMe₃ → C₃H₈Al* + H*, by C–H scission", "r²SCAN+rVV10": {"reaction_energy_eV": -1.03}, "notes_on_the_results": {"doubts": ["At 250 °C its product mostly falls back.", "A path with a saddle 0.12 eV lower was passed over, for its poorer product or its other stages."]}}]}, "SiO₂": {"cell": "1.45 nm², 101 atoms before the gas, 1×1 k-points and 540 eV", "whole_molecule": {"held_by": "1 bond between its Al and the face's O", "shortest_distances_Å": {"its Al to the face's O": 1.99}, "bader_charge_of_the_bound_molecule_e": 0.03, "binding_energy_eV": {"r²SCAN+rVV10": -1.15, "rev-vdW-DF2": -0.95, "optB88-vdW": -1.08, "HSE06-D3(BJ)": -1.1, "ωB97M-V": -1.09, "spread": "0.20 eV (17%)"}, "vibrations": "calculated", "desorption": {"log10_prefactor_per_second_at_250_C": 18.2, "log10_rate_constant_per_second": {"r²SCAN+rVV10": [5.7, 8.1, 9.7], "rev-vdW-DF2": [8.0, 10.0, 11.3], "optB88-vdW": [6.4, 8.7, 10.2], "HSE06-D3(BJ)": [6.2, 8.5, 10.0], "ωB97M-V": [6.4, 8.6, 10.2], "spread": [2.3, 1.9, 1.6]}}}, "fastest_reaction_by_r²SCAN+rVV10_at_250_C": {"equation": "O–H* + AlMe₃ → O–AlMe₂* + CH₄", "sort": "exchange of its Me with the face's O–H", "lengths_at_its_top_Å": {"O–H, parting": 1.19, "Al–C, parting": 2.09, "H–C, forming": 1.46, "Al–O, forming": 2.98}, "barrier_eV": {"r²SCAN+rVV10": 0.24, "rev-vdW-DF2": 0.16, "optB88-vdW": 0.15, "HSE06-D3(BJ)": 0.22, "ωB97M-V": 0.37, "spread": "0.22 eV (92%)"}, "reaction_energy_with_the_by_product_in_the_gas_eV": {"r²SCAN+rVV10": -2.43, "rev-vdW-DF2": -2.33, "optB88-vdW": -2.48, "HSE06-D3(BJ)": -2.44, "ωB97M-V": -2.39, "spread": "0.15 eV (6%)"}, "the_same_with_the_product_settled_to_a_lower_form_which_the_rates_do_not_use_eV": {"r²SCAN+rVV10": -2.74, "rev-vdW-DF2": -2.54, "optB88-vdW": -2.68, "HSE06-D3(BJ)": -2.66, "ωB97M-V": -2.68, "spread": "0.20 eV (7%)"}, "desorption_barrier_of_the_by_product_eV": {"r²SCAN+rVV10": 0.21, "rev-vdW-DF2": 0.2, "optB88-vdW": 0.3, "HSE06-D3(BJ)": 0.24, "ωB97M-V": 0.22, "spread": "0.10 eV (48%)"}, "vibrations": "calculated", "log10_prefactor_per_second_at_250_C": 12.9}, "log10_rate_of_the_fastest_reaction_per_site_per_second": {"r²SCAN+rVV10": [4.5, 4.4, 4.4], "rev-vdW-DF2": [4.5, 4.4, 4.4], "optB88-vdW": [4.5, 4.4, 4.4], "HSE06-D3(BJ)": [4.5, 4.4, 4.4], "ωB97M-V": [4.5, 4.4, 4.3], "spread": [0.0, 0.0, 0.1]}, "other_reactions": [{"equation": "AlMe₃ → AlC₂H₆* + CH₃*", "r²SCAN+rVV10": {"reaction_energy_eV": -2.67}}]}}, "comparison": {"about": "These are calculated steps on ideal slabs, and no forecast of whether or where a film grows, even where the methods agree. A rule that we built on such steps called 22 of 50 published cases of selective deposition rightly (44%), where always saying “no selectivity” gets 25. What follows comes from the same states as the rates above. The precursor's uptake is how often an empty site gains it for at least a second. Where the bound molecule stays that long, every collision is assumed to count, less any that a calculated saddle before that state turns back. Otherwise it's the collisions times the chance of its likeliest reaction that leaves its central atom there. It has a range where a product can fall back or carry that atom off, or where the whole molecule, if it ignored its neighbours, would fill most sites but leaves within a second, as the further step that uses that state up takes a second or no time. Where r²SCAN+rVV10 has a by-product leave within that second, its calculated exit is the further step, and gives no range.", "log10_of_the_precursor's_uptake_on_oxidised Cu_over_that_on_SiO₂": {"r²SCAN+rVV10": [0.0, 0.0, 0.0], "rev-vdW-DF2": [0.0, 0.0, -0.1], "optB88-vdW": [0.0, 0.0, 0.0], "HSE06-D3(BJ)": [0.0, 0.0, 0.0], "spread": [0.0, 0.0, 0.1]}, "at_250_C": "By r²SCAN+rVV10, on oxidised Cu the precursor is taken up by reacting (O–H* + AlMe₃ → O–AlMe₂* + CH₄), at about 10^4 s⁻¹. On SiO₂ the precursor is taken up by reacting (O–H* + AlMe₃ → O–AlMe₂* + CH₄), at about 10^4 s⁻¹. Its calculated uptake is within tenfold on the two by all 4 methods. It's over 1 s⁻¹ on both by all 4 methods."}, "run_times": {"about": "Measured hours of all the calculations that this pair draws on, most of which other records share. A card is a GPU.", "programs": ["dft", "dft", "PET-MAD-S 1.6.0", "simple-dftd3 1.7"], "r²SCAN+rVV10": {"core_hours": 175.44}, "rev-vdW-DF2": {"core_hours": 10.04}, "optB88-vdW": {"core_hours": 10.91}, "HSE06-D3(BJ)": {"core_hours": 81.22, "card_hours": 0.06}, "ωB97M-V": {"core_hours": 2.27, "card_hours": 0.08}, "searches, and other runs": {"core_hours": 125.88, "card_hours": 0.11}}}